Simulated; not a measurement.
{"formula": "SrCa3", "space_group": "P6_3/mmc", "property": "a calculation that gave no result", "of": {"calculation": "magnetocrystalline anisotropy", "settings": {"functional": "r2SCAN", "self-consistent": false}}, "method": {"name": "magnetocrystalline anisotropy, for the crystal as relaxed in r²SCAN", "program": "dft"}, "caution": "The crystal's structure or ground state is in some doubt; see the notes after the results.", "structure": {"cell": {"a": 8.085, "c": 6.601}, "sites": [["Sr", "2c", "1/3", "2/3", 0.25], ["Ca", "6h", 0.836, 0.672, 0.25]], "relaxed_in": "r²SCAN", "starting_structure": "a calculated one from the Materials Project"}, "notes_on_the_results": {"notes": ["The anisotropy is not settled, since the spins' response to spin–orbit coupling could not be solved.", "The remaining notes are on the crystal's structure and ground state.", "Only some starts reach its moments, and DFT often gives such a metal moments that the real one lacks, so this one's may not be real."]}, "run_times": {"this_calculation": ["r²SCAN single point with force-theorem magnetic anisotropy, stopped by an error, 2 runs (8 atoms, 150 k-points, spin-polarised): 74 s to 2.3 min each on 16 vCPUs (AMD EPYC)."], "relaxation_and_ground_state": ["r²SCAN single point, 8 runs (8 atoms): from 7 s (150 k-points, light settings) to 62 s (150 k-points, spin-polarised, light settings) on 4 vCPUs (AMD EPYC), summing to 3.8 min.", "r²SCAN single point, 2 runs (16 atoms, 108 k-points, spin-polarised, light settings): 37 to 38 s each on 16 vCPUs (AMD EPYC).", "r²SCAN relaxation, 3 runs (8 atoms): from 15 s (288 k-points, 5 steps) to 57 s (288 k-points, spin-polarised, 4 steps) on 16 vCPUs (AMD EPYC), summing to 91 s.", "r²SCAN single point with band energies (8 atoms, 288 k-points, bands at 68 k-points, spin-polarised): 53 s on 16 vCPUs (AMD EPYC).", "Together these used 73 vCPU-minutes."]}}